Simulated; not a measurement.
{"formula": "YAl3N4", "space_group": "Cm", "property": "shifts of the vibrations at Γ with pressure", "method": {"name": "harmonic modes at Γ, from force constants by perturbation theory in r²SCAN, in cells with 2% less and more volume, with the shape and atoms relaxed", "program": "The DFT code, with our own scripts for the modes and their slopes", "known_error": "In our tests on 14 insulators without moments, half of 62 measured slopes, all under 10 cm⁻¹ per GPa, were met within 0.4, and nine in ten within 1.1."}, "notes": ["A Grüneisen parameter is −d ln ν/d ln V, and a slope is that times the frequency over the bulk modulus, both at zero pressure and 0 K.", "In our tests, two codes' Grüneisen parameters differed by up to 0.15 for lines above 170 cm⁻¹, and mostly by up to 0.4 for those from 90 to 150, and none under 90 was compared. For a line near 90 cm⁻¹ that pressure softens fast, they were −5.9 and −4.4.", "Polar modes are taken at their transverse frequencies.", "The cell's angles change too, so the axes' changes needn't add up to the volume's.", "The remaining notes are on the crystal's structure and ground state.", "The gap in r²SCAN is typically 20 to 30% too narrow, by our tests."], "values": {"highest_mode_slope_cm-1_per_GPa": 4.5, "highest_mode_gruneisen_parameter": 1.01, "least_gruneisen_parameter_of_modes_from_50_cm-1": -0.9, "modes": [{"frequency_cm-1": 145, "symmetry": "A″", "allowed_in": "Raman and infrared", "gruneisen_parameter": -0.9, "slope_cm-1_per_GPa": -0.8, "kinetic_energy_and_motion": "Y 46%, Al 30%, N 24%"}, {"frequency_cm-1": 167, "symmetry": "A′", "allowed_in": "Raman and infrared", "gruneisen_parameter": -0.3, "slope_cm-1_per_GPa": -0.3, "kinetic_energy_and_motion": "Al 41%, Y 40%, N 19%"}, {"frequency_cm-1": 179, "symmetry": "A′", "allowed_in": "Raman and infrared", "gruneisen_parameter": 0.06, "slope_cm-1_per_GPa": 0.1, "kinetic_energy_and_motion": "Al 45%, Y 35%, N 21%"}, {"frequency_cm-1": 266, "symmetry": "A″", "allowed_in": "Raman and infrared", "gruneisen_parameter": 0.35, "slope_cm-1_per_GPa": 0.6, "kinetic_energy_and_motion": "Al 76%, N 23%"}, {"frequency_cm-1": 279, "symmetry": "A′", "allowed_in": "Raman and infrared", "gruneisen_parameter": 0.03, "slope_cm-1_per_GPa": 0.1, "kinetic_energy_and_motion": "Al 68%, N 32%"}, {"frequency_cm-1": 291, "symmetry": "A″", "allowed_in": "Raman and infrared", "gruneisen_parameter": 0.28, "slope_cm-1_per_GPa": 0.5, "kinetic_energy_and_motion": "Al 79%, N 19%"}, {"frequency_cm-1": 392, "symmetry": "A′", "allowed_in": "Raman and infrared", "gruneisen_parameter": 2.84, "slope_cm-1_per_GPa": 6.6, "kinetic_energy_and_motion": "Al 51%, N 43%; stretches Al–N"}, {"frequency_cm-1": 435, "symmetry": "A′", "allowed_in": "Raman and infrared", "gruneisen_parameter": 1.63, "slope_cm-1_per_GPa": 4.2, "kinetic_energy_and_motion": "Al 71%, N 22%"}, {"frequency_cm-1": 476, "symmetry": "A′", "allowed_in": "Raman and infrared", "gruneisen_parameter": 1.11, "slope_cm-1_per_GPa": 3.1, "kinetic_energy_and_motion": "Al 57%, N 26%, Y 17%"}, {"frequency_cm-1": 503, "symmetry": "A″", "allowed_in": "Raman and infrared", "gruneisen_parameter": 1.82, "slope_cm-1_per_GPa": 5.4, "kinetic_energy_and_motion": "N 82%, Al 18%; stretches Al–N"}, {"frequency_cm-1": 516, "symmetry": "A′", "allowed_in": "Raman and infrared", "gruneisen_parameter": 1.52, "slope_cm-1_per_GPa": 4.6, "kinetic_energy_and_motion": "N 54%, Al 44%; stretches Al–N"}, {"frequency_cm-1": 539, "symmetry": "A′", "allowed_in": "Raman and infrared", "gruneisen_parameter": 1.1, "slope_cm-1_per_GPa": 3.5, "kinetic_energy_and_motion": "N 51%, Al 39%"}, {"frequency_cm-1": 566, "symmetry": "A″", "allowed_in": "Raman and infrared", "gruneisen_parameter": 1.71, "slope_cm-1_per_GPa": 5.8, "kinetic_energy_and_motion": "N 69%, Al 29%; stretches Al–N"}, {"frequency_cm-1": 581, "symmetry": "A′", "allowed_in": "Raman and infrared", "gruneisen_parameter": 0.94, "slope_cm-1_per_GPa": 3.2, "kinetic_energy_and_motion": "N 72%, Al 26%"}, {"frequency_cm-1": 603, "symmetry": "A′", "allowed_in": "Raman and infrared", "gruneisen_parameter": 1.17, "slope_cm-1_per_GPa": 4.2, "kinetic_energy_and_motion": "N 72%, Al 28%; stretches Al–N"}, {"frequency_cm-1": 604, "symmetry": "A″", "allowed_in": "Raman and infrared", "gruneisen_parameter": 1.13, "slope_cm-1_per_GPa": 4.1, "kinetic_energy_and_motion": "N 84%"}, {"frequency_cm-1": 618, "symmetry": "A″", "allowed_in": "Raman and infrared", "gruneisen_parameter": 1.91, "slope_cm-1_per_GPa": 7.0, "kinetic_energy_and_motion": "N 74%, Al 26%; stretches Al–N"}, {"frequency_cm-1": 620, "symmetry": "A′", "allowed_in": "Raman and infrared", "gruneisen_parameter": 1.07, "slope_cm-1_per_GPa": 3.9, "kinetic_energy_and_motion": "N 70%, Al 29%"}, {"frequency_cm-1": 651, "symmetry": "A′", "allowed_in": "Raman and infrared", "gruneisen_parameter": 1.01, "slope_cm-1_per_GPa": 3.9, "kinetic_energy_and_motion": "N 89%; stretches Al–N"}, {"frequency_cm-1": 719, "symmetry": "A′", "allowed_in": "Raman and infrared", "gruneisen_parameter": 1.33, "slope_cm-1_per_GPa": 5.7, "kinetic_energy_and_motion": "N 87%; stretches Al–N"}, {"frequency_cm-1": 749, "symmetry": "A′", "allowed_in": "Raman and infrared", "gruneisen_parameter": 1.01, "slope_cm-1_per_GPa": 4.5, "kinetic_energy_and_motion": "N 93%"}], "bulk_modulus_GPa": 168, "percent_change_of_axes_for_1_percent_of_volume": {"a": 0.37, "b": 0.32, "c": 0.3}}, "structure": {"cell": {"a": 11.845, "b": 3.27, "c": 5.734, "beta": 118.32}, "sites": [["Y", "2a", 0, 0, 0], ["Al", "2a", 0.236, 0, 0.8851], ["Al", "2a", 0.4981, 0, 0.4855], ["Al", "2a", 0.7509, 0, 0.4139], ["N", "2a", 0.0531, 0, 0.6809], ["N", "2a", 0.3038, 0, 0.2897], ["N", "2a", 0.5733, 0, 0.2668], ["N", "2a", 0.7878, 0, 0.784]], "relaxed_in": "r²SCAN", "starting_structure": "an ordered model of a disordered alloy, made by putting other elements into a structure from the Materials Project or the Crystallography Open Database and relaxing it with the learned potential PET-OMat"}, "ground_state": {"method": "r²SCAN", "program": "dft", "energy_above_hull_meV_per_atom": 276, "magnetic_order": "none"}, "notes_on_the_results": {"notes": ["A separate calculation of its harmonic spectrum, by frozen waves, found no imaginary mode at its own wavevectors."]}, "run_times": {"this_property": ["r²SCAN relaxation in a fixed cell, 7 runs (8 atoms, 384 k-points): from 5 s (2 steps) to 14 s (4 steps) on 16 vCPUs (AMD EPYC), summing to 69 s.", "r²SCAN DFPT Γ-point phonons with their ground state, 3 runs (8 atoms, 96 k-points): 9 to 13 s each on 16 vCPUs (AMD EPYC), summing to 32 s.", "Together these used 27 vCPU-minutes."]}}